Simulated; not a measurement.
{"formula": "Cs2ZnOs(CN)6", "space_group": "Fm-3m", "property": "electronic permittivity and Born charges", "method": {"name": "HSE06 perturbation theory, with the ions held, on the structure from r²SCAN", "program": "dft", "known_error": "In our tests of HSE06 on 19 crystals without moments, the electronic permittivity was typically 2% from the measured one, and at worst 35% too low."}, "notes": ["The indices and the reflectance, at normal incidence, hold well below the gap and above the vibrations, and the polarisability is by Clausius and Mossotti's relation.", "Tensors have x along a and y in the plane of a and b, and a Born tensor is that of the atom at its site's listed position, with a row for each direction of the field.", "The values leave out spin–orbit coupling.", "The remaining notes are on the crystal's structure and ground state.", "The gap in r²SCAN is typically 20 to 30% too narrow, by our tests.", "With spin–orbit coupling a gap in r²SCAN is usually too narrow, so it needn't be nearer the real one than the gap without."], "caution": "Some of these results are doubtful; see the notes after them.", "structure": {"cell": {"a": 10.614}, "sites": [["Cs", "8c", 0.25, 0.25, 0.25], ["Zn", "4a", 0, 0, 0], ["Os", "4b", 0.5, 0.5, 0.5], ["C", "24e", 0.31, 0, 0], ["N", "24e", 0.2, 0, 0]], "relaxed_in": "r²SCAN", "starting_structure": "a calculated one from the Materials Cloud three-dimensional crystals database, as copied in the data set Massive Atomic Diversity"}, "values": {"electronic_permittivity": 2.92, "refractive_index": 1.71, "principal_refractive_indices": [1.709, 1.709, 1.709], "birefringence": 0.0, "reflectance_below_the_gap": 0.068, "electronic_polarisability_Å3_per_formula_unit": 27.9, "electronic_permittivity_tensor": [[2.92, 0, 0], [0, 2.92, 0], [0, 0, 2.92]], "born_charges_e": [{"site": "Cs", "mean": 1.3}, {"site": "Zn", "mean": 3.19}, {"site": "Os", "mean": -2.81}, {"site": "C", "mean": 0.95, "tensor": [[2.3, 0, 0], [0, 0.27, 0], [0, 0, 0.27]]}, {"site": "N", "mean": -1.45, "tensor": [[-2.69, 0, 0], [0, -0.82, 0], [0, 0, -0.82]]}]}, "ground_state": {"method": "r²SCAN", "program": "dft", "energy_above_hull_meV_per_atom": 0, "magnetic_order": "none"}, "notes_on_the_results": {"notes": ["The structure's stability wasn't tested in HSE06. In r²SCAN a vibration at Γ is imaginary, at 38i cm⁻¹."]}, "run_times": {"this_property": ["HSE06 single point (16 atoms, 2×2×2 k-mesh): 7 s on 16 vCPUs (AMD EPYC).", "HSE06 DFPT permittivity and Born charges with their ground state (16 atoms, 2×2×2 k-mesh, further k-points of its own for the field's response): 23 s on 16 vCPUs (AMD EPYC).", "Together these used 8.0 vCPU-minutes."]}}